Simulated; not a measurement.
{"formula": "Pb2ZnTeO6", "space_group": "C2/m", "property": "electric field gradients and quadrupole couplings", "method": {"name": "r²SCAN", "program": "dft", "known_error": "In our tests on 74 crystals, 83 quadrupole couplings of various elements lay typically 10% from the measured ones, and within 25% four times in five, though small ones can be far off."}, "notes": ["The gradients are for atoms at rest. Vzz is the tensor's principal value of largest size. A coupling is the size of eQVzz/h, for the isotope's tabulated quadrupole moment Q (Stone, IAEA, INDC(NDS)-0833, 2021). A site's number counts its element's sites in the structure's order.", "Spin–orbit coupling is left out, which can move the gradients at and beside Pb and Te. In our tests it moved some heavy elements' by next to nothing, and Bi's in Bi₂Se₃ by over half.", "We haven't compared a gradient at Pb with measurement, so the known error doesn't cover it.", "The remaining notes are on the crystal's structure and ground state.", "The gap of an oxide of Zn, Cd, In or tetravalent Sn in r²SCAN is often half the real one."], "structure": {"cell": {"a": 9.759, "b": 5.665, "c": 5.73, "beta": 125.59}, "sites": [["Pb", "4i", 0.2486, 0, 0.7413], ["Zn", "2a", 0, 0, 0], ["Te", "2d", 0, 0.5, 0.5], ["O", "4i", 0.26, 0, 0.2072], ["O", "8j", 0.0306, 0.2588, 0.2945]], "relaxed_in": "r²SCAN", "starting_structure": "a calculated one from the Open Quantum Materials Database"}, "values": {"sites": {"Pb": {"Vzz_1e21_V_per_m2": -5.16, "asymmetry": 0.29}, "Zn": {"Vzz_1e21_V_per_m2": -1.17, "asymmetry": 0.49, "Vzz_axis": "towards a neighbouring O", "isotope": "67Zn", "quadrupole_coupling_size_MHz": 3.46, "highest_NQR_line_MHz": 0.995}, "Te": {"Vzz_1e21_V_per_m2": -0.9, "asymmetry": 0.51}, "O1": {"Vzz_1e21_V_per_m2": 11.7, "asymmetry": 0.02, "isotope": "17O", "quadrupole_coupling_size_MHz": 7.26, "highest_NQR_line_MHz": 2.18}, "O2": {"Vzz_1e21_V_per_m2": 11.2, "asymmetry": 0.04, "isotope": "17O", "quadrupole_coupling_size_MHz": 6.92, "highest_NQR_line_MHz": 2.07}}}, "ground_state": {"method": "r²SCAN", "program": "dft", "energy_above_hull_meV_per_atom": 33, "magnetic_order": "none"}, "run_times": {"this_property": ["r²SCAN single point with electric field gradients (10 atoms, 300 k-points): 24 s on 4 vCPUs (Intel Xeon)."]}}